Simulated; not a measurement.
{"film": "amorphous Ga–Zn oxide (Ga:Zn = 5:1)", "defect": "an oxygen vacancy", "method": "Plane-wave PAW DFT in VASP 6.6.1, with the potentials In_d, Ga_d_GW, Zn, O and H, at 450 eV, in a periodic amorphous cell of about 72 metal atoms, made self-consistent at the one k-point (¼, ¼, ¼). Each run begins with a rough one in PBEsol, which in a charged cell gives a BRMIX warning, as it starts from neutral atoms. Every run is a single point at a structure that r²SCAN relaxed in our DFT code, in a cell that a learned potential had quenched. A defect's structure is a minimum from a search about one site. It needn't be the lowest there, nor its charge the stable one. The cell has one defect for about 100 O, and a uniform background cancels any charge. Its O are matched to the perfect film's by the least movement, which also names any vacant site, and a distance from the defect is from the nearest of that site and its H. r²SCAN and LAK are meta-GGAs, and HSE06 is a screened hybrid. A shift is a core electron's binding energy, as XPS sees it, less its element's mean in the perfect cell. An initial-state shift has no hole, and is that of the depth of r²SCAN's 1s level, for the metals too. A shift with the hole comes from the cost in total energy of taking an electron from one atom's O 1s, In 3d, Ga 2p or Zn 2p shell and out of the cell, while the valence electrons relax, without spin, and the atoms and the other core electrons are held. That cost less the 1s level's depth is set against its mean over eight O, or two atoms of that metal, drawn at random from the perfect cell, and the difference is added to the initial-state shift. A defect's cell is aligned with the perfect one on the levels of the half of the atoms that lie furthest from the defect. The atoms described are any hydroxyl's O, the nearest metal to any H on metal and, where electrons are trapped, the nearby metal or pair of metals whose spheres gain most s electrons in r²SCAN. Beside an H, those must also match the metals that hold the electrons in our DFT code. If that leaves no O or no metal, the most changed one is added, which is that within 4 Å whose 1s level the defect moves most, up or down. In, Ga and Zn count as bonded to O within 2.65, 2.35 and 2.5 Å, and to H within 2.45, 2.2 and 2.25, and H to O within 1.3.", "film's_making": "The film is modelled by 8 cubic, periodic and stoichiometric cells of 174 atoms, with no surface and no hydrogen of their own. A learned potential cooled each from a melt, at 10 K/ps from 1,900 to 700 K, at no pressure. r²SCAN relaxed the cells to zero pressure, though a cube keeps a shear stress of about 1 GPa, and aged them: it put a vacancy (neutral, and +2) or a proton at each O, or a hydride beside each metal atom, relaxed, undid that and relaxed again, and kept any form that was over 0.04 eV lower with no O–O or metal–metal bond. A wider search can still find lower ones. A sputtered or ALD film isn't made so, and its structure may differ.", "known_errors": "An initial-state shift can have the wrong sign beside a defect: in our first 450 or so defects, r²SCAN's hole added 0.4 to 1.0 eV at a hydroxyl, and took 0.3 to 1.0 eV from a metal with trapped electrons, 0.2 ± 0.1 from a hydride's metal and 0.1 ± 0.2 from an O beside a vacancy. Beside a charged defect that was alone, with no free carriers, the shifts would be roughly 0.2 eV higher for each positive charge and lower for each negative one, which can be 100% of them, and that isn't added. The few drawn atoms leave the zero of the shifts with a hole unsure by about 0.04 eV, or 8% of a shift of 0.5 eV. In five defects' cells, a cutoff of 600 eV or four k-points moved r²SCAN's shifts by at most 0.01 eV, or 2% of their mean size. Between gases, such shifts were within about 5% of those of PySCF with all electrons, though each metal had only two or three gases. No larger cell was tried, and no second code has repeated a film.", "lab_check": "Against hydroxyls' measured O 1s shifts in eight crystalline hydroxides and oxyhydroxides, r²SCAN's were 14% (0.16 eV) off on average, mostly too small, which passes our bar of 25%. LAK's and HSE06's were 12% off. In amorphous InGaZnO₄, ZnGa₂O₄ and ZnAl₂O₄, seven separations of O 1s from a metal's line, less the same in that metal's own oxide, were 92% (0.23 eV) off in r²SCAN, which misses that bar, though the sources themselves scatter by 0.1 to 0.3 eV. The shifts of metal–metal bonds in GaSe and InSe had the right sign and were 33% too small, but are too few for a test. No shift at a vacancy or a hydride was checked.", "series": "XPS shifts: oxygen vacancies in amorphous Ga–Zn oxide (Ga:Zn = 5:1)", "cell": {"name": "cell 5, site 72", "atoms_with_no_defect": "Ga60 Zn12 O102", "side_Å": 12.83, "film's_density_g/cm³": 5.2}, "charge": "+2", "metals_about_the_vacant_site_in_the_perfect_film": "Ga3", "atoms_within_4_Å_of_the_defect_or_described_below,_by_their_numbers_in_this_cell,_xyz_in_Å": "the vacant site: 0.00 0.00 0.00; Ga 25: -0.20 -0.16 -1.84; O 76: 0.07 -1.85 -0.99; O 152: 1.88 1.46 0.45; O 130: -0.74 1.70 -1.68; Ga 39: 1.69 -2.21 0.13; Ga 53: -1.96 2.08 -0.29; O 158: -2.89 0.60 -0.01; Ga 32: 0.95 2.55 1.49; O 109: 1.26 0.18 -2.90; O 116: -0.83 2.94 0.87; O 135: 2.35 -1.44 1.70; O 149: 2.84 -1.44 -1.05; O 165: -1.68 -0.37 -2.91; O 142: -2.12 -1.48 2.50; Ga 30: 2.91 0.03 -2.12; O 75: 0.39 2.09 3.16; Zn 64: -3.44 -0.17 1.72; Ga 48: 1.40 -1.58 3.29; Ga 17: -0.46 -3.33 -2.10", "about_this_form": ["The film doesn't go back once this defect is undone, so its changes include a lasting rearrangement."], "atoms": [{"line": "O 1s of atom 76", "is": "the most changed O within 4 Å", "neighbours_(and_how_many_O_each_metal_has)": "Ga at 1.91 Å (4 O), Ga at 1.93 Å (4 O), Ga at 2.00 Å (4 O)", "from_the_defect_Å": 2.1, "in_the_perfect_film": "Ga at 1.75 Å (4 O), Ga at 1.78 Å (4 O)", "moved_from_there_Å": 0.7, "initial-state_shift_in_r²SCAN_eV": 1.11, "of_which_the_change_from_the_perfect_film_eV": 2.08, "shift_with_the_hole_eV": {"r²SCAN": 0.92, "LAK": 0.95, "HSE06": 0.98}}, {"line": "Ga 2p of atom 17", "is": "the most changed metal within 4 Å", "neighbours": "O at 1.85, 1.89, 1.91 and 1.93 Å; nearest metal Ga at 3.05 Å", "from_the_defect_Å": 3.97, "in_the_perfect_film": "O at 1.75, 1.85, 1.89 and 1.91 Å; nearest metal Ga at 2.94 Å", "moved_from_there_Å": 0.35, "initial-state_shift_in_r²SCAN_eV": 0.73, "of_which_the_change_from_the_perfect_film_eV": 1.03, "shift_with_the_hole_eV": {"r²SCAN": 0.71, "LAK": 0.69, "HSE06": 0.76}}], "other_atoms_within_4_Å": {"columns": "the atom (and its neighbours), its distance from the defect in Å, its initial-state shift in r²SCAN, and the change in that from the perfect film, in eV", "rows": ["Ga 25 (4 O) 1.86 0.80 0.98", "O 152 (Ga2, was Ga3) 2.42 -1.04 -1.28", "O 130 (Ga3Zn, was Ga2Zn) 2.51 0.67 1.04", "Ga 39 (4 O) 2.78 0.54 0.49", "Ga 53 (4 O) 2.87 0.11 0.42", "O 158 (Ga2Zn) 2.95 -0.27 0.23", "Ga 32 (4 O) 3.10 -0.74 -0.59", "O 109 (Ga3) 3.17 0.27 -0.06", "O 116 (Ga3) 3.17 0.14 0.17", "O 135 (Ga2Zn) 3.23 0.13 -0.17", "O 149 (Ga2Zn) 3.35 -0.29 -0.24", "O 165 (Ga3) 3.38 0.14 0.13", "O 142 (Ga2Zn) 3.60 -0.24 -0.05", "Ga 30 (4 O) 3.60 -0.15 -0.19", "O 75 (Ga3) 3.81 -0.61 -0.53", "Zn 64 (5 O) 3.85 0.06 -0.13", "Ga 48 (4 O) 3.91 -0.12 -0.12"]}, "initial-state_shifts_in_r²SCAN_of_the_cell's_101_O": {"mean_change_from_the_perfect_film_of_the_11_within_4_Å_eV": 0.12, "greatest_eV": {"here": 1.11, "at_the_same_sites_in_the_perfect_film": 0.77}, "number_over_+0.8_eV": {"here": 3, "at_the_same_sites_in_the_perfect_film": 0}}, "rough_addition_to_the_shifts_beside_the_defect_if_it_were_alone,_with_no_background_or_free_carriers,_as_a_point_charge_in_the_film's_calculated_static_permittivity_eV": 0.47, "mean_seconds_for_one_hole_on_16_vCPUs,_with_the_last_two_starting_from_r²SCAN's_orbitals": {"the start in PBEsol": 303, "r²SCAN": 349, "LAK": 384, "HSE06": 3208}, "run_times": ["r²SCAN ground state, with core levels and field gradients, in VASP, 2 runs (173 to 174 atoms): 496 to 1,486 s each on 16 vCPUs (Intel Xeon).", "single points with a core hole in r²SCAN, then LAK, then HSE06, in VASP, 2 runs (173 atoms): 3,478 to 5,014 s each on 16 vCPUs (AMD EPYC, Intel Xeon).", "LAK ground state, with core levels and field gradients, in VASP (173 atoms): 628 s on 16 vCPUs (Intel Xeon).", "HSE06 ground state, with core levels and field gradients, in VASP (173 atoms): 3,619 s on 16 vCPUs (Intel Xeon)."]}